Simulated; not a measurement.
{"formula": "Co3NbO8", "space_group": "Cc", "property": "electric field gradients and quadrupole couplings", "method": {"name": "r²SCAN+U (U = 2.3 eV on Co)", "program": "dft", "known_error": "In our tests on 74 crystals, none a known magnet or with a U, 83 quadrupole couplings lay typically 10% from the measured ones, but small ones can be far off, and in four salts with nearly degenerate d orbitals Fe's Mössbauer splittings were mostly 1.6 to 3 times too large."}, "notes": ["The gradients are for atoms at rest. Vzz is the tensor's principal value of largest size. A coupling is the size of eQVzz/h, for the isotope's tabulated quadrupole moment Q (Stone, IAEA, INDC(NDS)-0833, 2021). A site's number counts its element's sites in the structure's order.", "The gradients are those of the magnetic state, whose order, uneven filling of the orbitals or slight distortion can give a site a gradient or an asymmetry that the structure's symmetry forbids. Where it makes a site's atoms differ, the largest is given. An NQR line leaves out the hyperfine field of that order, which would split it.", "The remaining notes are on the crystal's structure and ground state.", "In our tests on oxides, the gap in r²SCAN with a U missed measured ones by 0.5 eV on average, and was about as often too wide as too narrow.", "r²SCAN+U can choose the wrong magnetic order, or give one to a crystal that really has none."], "caution": "Some of these results are doubtful; see the notes after them.", "values": {"sites": {"Co1": {"Vzz_1e21_V_per_m2": -18.7, "asymmetry": 0.01, "isotope": "59Co", "quadrupole_coupling_size_MHz": 190, "highest_NQR_line_MHz": 40.8}, "Co2": {"Vzz_1e21_V_per_m2": -2.55, "asymmetry": 0.18, "isotope": "59Co", "quadrupole_coupling_size_MHz": 25.9, "highest_NQR_line_MHz": 5.53}, "Co3": {"Vzz_1e21_V_per_m2": 12.2, "asymmetry": 0.69, "isotope": "59Co", "quadrupole_coupling_size_MHz": 124, "highest_NQR_line_MHz": 25.3}, "Nb": {"Vzz_1e21_V_per_m2": -6.2, "asymmetry": 0.36, "Vzz_axis": "at 66° to its shortest bond (to O)", "isotope": "93Nb", "quadrupole_coupling_size_MHz": 48.0, "highest_NQR_line_MHz": 7.91}, "O1": {"Vzz_1e21_V_per_m2": -7.95, "asymmetry": 0.18, "isotope": "17O", "quadrupole_coupling_size_MHz": 4.92, "highest_NQR_line_MHz": 1.47}, "O2": {"Vzz_1e21_V_per_m2": -9.1, "asymmetry": 0.79, "isotope": "17O", "quadrupole_coupling_size_MHz": 5.64, "highest_NQR_line_MHz": 1.54}, "O3": {"Vzz_1e21_V_per_m2": -6.94, "asymmetry": 0.49, "isotope": "17O", "quadrupole_coupling_size_MHz": 4.29, "highest_NQR_line_MHz": 1.24}, "O4": {"Vzz_1e21_V_per_m2": -3.24, "asymmetry": 0.57, "isotope": "17O", "quadrupole_coupling_size_MHz": 2.01, "highest_NQR_line_MHz": 0.57}, "O5": {"Vzz_1e21_V_per_m2": -4.73, "asymmetry": 0.56, "isotope": "17O", "quadrupole_coupling_size_MHz": 2.93, "highest_NQR_line_MHz": 0.834}, "O6": {"Vzz_1e21_V_per_m2": 8.37, "asymmetry": 0.83, "isotope": "17O", "quadrupole_coupling_size_MHz": 5.18, "highest_NQR_line_MHz": 1.41}, "O7": {"Vzz_1e21_V_per_m2": -9.53, "asymmetry": 0.5, "isotope": "17O", "quadrupole_coupling_size_MHz": 5.9, "highest_NQR_line_MHz": 1.7}, "O8": {"Vzz_1e21_V_per_m2": -6.38, "asymmetry": 0.28, "isotope": "17O", "quadrupole_coupling_size_MHz": 3.95, "highest_NQR_line_MHz": 1.17}}}, "structure": {"cell": {"a": 5.659, "b": 9.698, "c": 9.093, "beta": 90.23}, "sites": [["Co", "4a", 0, 0.087, 0], ["Co", "4a", 0.0051, 0.4129, 0.5001], ["Co", "4a", 0.2516, 0.1656, 0.5022], ["Nb", "4a", 0.2451, 0.337, 0.7834], ["O", "4a", 0.0057, 0.0781, 0.3878], ["O", "4a", 0.0333, 0.2542, 0.6194], ["O", "4a", 0.2491, 0.1661, 0.8884], ["O", "4a", 0.2515, 0.3274, 0.3965], ["O", "4a", 0.2537, 0.0001, 0.5994], ["O", "4a", 0.2595, 0.481, 0.6147], ["O", "4a", 0.4788, 0.2575, 0.6152], ["O", "4a", 0.496, 0.0799, 0.3845]], "relaxed_in": "r²SCAN+U (U = 2.3 eV on Co)", "starting_structure": "a calculated one from the Materials Project"}, "ground_state": {"method": "r²SCAN+U", "program": "dft", "energy_above_hull_meV_per_atom": 164, "magnetic_order": "antiferromagnetic"}, "notes_on_the_results": {"notes": ["By Löwdin's projections, Nb's d orbitals hold 2.97 electrons, and dxy + dx²−y² − (dxz + dyz)/2 − dz² is −0.12, with z along the axis of Vzz. These counts move charge from anions to cations, so they compare only between sites with like neighbours, and to about 0.03 electron. A positive imbalance makes Vzz more positive, but uneven p orbitals, which aren't counted, often outweigh it.", "Where the asymmetry is near 1, Vzz's sign and axis say little.", "The remaining notes are on the crystal's structure and ground state.", "The electrons with a U may settle in several states, and this is the lowest that a search found in this cell."]}, "run_times": {"this_property": ["r²SCAN+U single point with electric field gradients (24 atoms, 168 k-points, spin-polarised): 3.8 min on 16 vCPUs (AMD EPYC).", "r²SCAN+U single point (24 atoms, 168 k-points, spin-polarised): 4.3 min on 16 vCPUs (AMD EPYC).", "Together these used 2.2 vCPU-hours."]}}